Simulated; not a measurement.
{"formula": "CuZnV2O7", "space_group": "C2", "property": "surface energy and band edges", "of": {"face": "(0 1 1)", "terminations": ["O, with O at 0.24 Å and O at 1.11 Å beneath it as cut", "2 O, with 3 O at 1.09 Å beneath it as cut"]}, "method": {"name": "r²SCAN on a slab", "program": "dft"}, "notes": ["The cut isn't flat, but goes round some atoms.", "The cut breaks 5.3 Cu–O (1.90 to 2.22 Å) and 5.3 Zn–O (1.97 to 2.09 Å) bonds per nm², for the two new faces together.", "The slab's two sides differ, so its energy and stress are their means, and any pair of numbers is in the order of the terminations.", "The slab is bare and stoichiometric. A learned potential (PET-OMat) chose its cut.", "The remaining notes are on the crystal's structure and ground state.", "r²SCAN can choose the wrong magnetic order, or give one to a crystal that really has none."], "caution": "Some of these results are doubtful; see the notes after them.", "structure": {"cell": {"a": 7.597, "b": 8.092, "c": 10.089, "beta": 110.5}, "sites": [["Cu", "4c", 0.197, 0, 0.2369], ["Zn", "4c", 0.1636, 0.8539, 0.7289], ["V", "4c", 0.2254, 0.6544, 0.036], ["V", "4c", 0.2387, 0.1866, 0.5435], ["O", "2a", 0, 0.564, 0], ["O", "2b", 0, 0.2428, 0.5], ["O", "4c", 0.1209, 0.8399, 0.3532], ["O", "4c", 0.1133, 0.0309, 0.8508], ["O", "4c", 0.2376, 0.1809, 0.1246], ["O", "4c", 0.2146, 0.6602, 0.6097], ["O", "4c", 0.2239, 0.511, 0.367], ["O", "4c", 0.2717, 0.3368, 0.8885]], "relaxed_in": "r²SCAN", "starting_structure": "a calculated one from the Materials Project", "slab": {"atoms": 132, "thickness_A": 18.4, "surface_cell": {"a": 7.6, "b": 12.93, "gamma": 105.9}}}, "values": {"mean_surface_energy_J_per_m2": null, "ionisation_energy_eV": null, "electron_affinity_eV": null}, "ground_state": {"method": "r²SCAN", "program": "dft", "energy_above_hull_meV_per_atom": 3, "magnetic_order": "ferromagnetic"}, "notes_on_the_results": {"notes": ["As cut, the slab has an electric field inside, from a polar cut or from charge that passes between its sides, and it wasn't relaxed. Another termination of this face needn't have one. Such a field tilts a slab's levels, and makes its energy depend on its thickness. So its figures are unreliable, and none is given as a value.", "The remaining notes are on the crystal's structure and ground state.", "Without a U, the gap in r²SCAN of a compound with moments on an open d shell can be several times too narrow."], "on_the_method": {"known_error": "None applies, since it gives no value."}}, "run_times": {"this_property": ["The learned potential PET-OMat, first guess at the structure, which DFT may not use (22 atoms): 10 s on 4 vCPUs (Intel Xeon).", "The learned potential PET-OMat, screening and relaxations of candidate slabs, 6 runs: from 2.2 min (at most 96 atoms, 1 face) to 11 min (at most 96 atoms, 13 faces) on 16 vCPUs, summing to 29 min.", "r²SCAN single point, 16 runs (spin-polarised): from 11 s (22 atoms, 48 k-points) to 8.4 min (66 atoms, 8 k-points, cell with vacuum) on 16 vCPUs, summing to 41 min.", "r²SCAN single point, 2 runs (22 atoms, 40 k-points, spin-polarised): 58 s each on 4 vCPUs (Intel Xeon).", "r²SCAN relaxation in a fixed cell, 4 runs (spin-polarised, cell with vacuum): from 83 s (66 atoms, 9 k-points, 6 steps) to 2.8 min (66 atoms, 12 k-points, 8 steps) on 16 vCPUs, summing to 8.1 min.", "r²SCAN single point with band energies, 2 runs (66 atoms, spin-polarised, cell with vacuum): 3.1 min (18 k-points, bands at 22 k-points) and 6.2 min (16 k-points, bands at 38 k-points) on 16 vCPUs (AMD EPYC).", "r²SCAN single point with band energies (22 atoms, 30 k-points, bands at 1 k-point, spin-polarised): 36 s on 4 vCPUs (Intel Xeon).", "HSE06 single point with band energies (22 atoms, 30 k-points, bands at 3 k-points, spin-polarised): 51 s on 16 vCPUs (AMD EPYC).", "HSE06 single point (44 atoms, 9 k-points, spin-polarised, cell with vacuum): 3.0 min on 16 vCPUs (AMD EPYC).", "Together these used 25 vCPU-hours.", "These runs were for 5 cuts of its faces together."]}}